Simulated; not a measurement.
{"formula": "CaZn4Ga3", "space_group": "P4/mmm", "property": "optical response and colour of a metal", "method": {"name": "r²SCAN", "program": "dft", "known_error": "In our tests on 21 metals, its reflectance near 633 nm missed the measured one by 4 percentage points in the median, but by 19 to 28 in copper, TiN and AuAl₂, and in an earlier test by 38 in VN."}, "notes": ["The spectrum is that of independent particles, without local fields or spin–orbit coupling. The free electrons' damping isn't calculated, but taken as 0.1 eV. The transitions between bands are smeared by 0.1 eV, and their lifetimes, which would smooth peaks and dips, are left out.", "A reflectance is a flat surface's at normal incidence, and the colour is that of its mirror reflection in daylight. They and ε are means over polarisations. The film is free-standing and has that mean ε, and the sunlight is AM1.5G. The sphere is far smaller than the wavelength, and a value for a range is a mean over photon energy. The dip is the lowest clear local minimum from 390 to 750 nm, and its place is only rough.", "The lowest plasmon is taken as the first energy at which ε₁ rises through zero with an ε₂ under 2, or under 5 if that zero is sharp. The strongest peak of energy loss can lie far higher. Over 8 eV ε₁ often grazes zero, so the plasmon can be many eV wide, and another zero could have counted. Its energy hasn't been tested against measurement."], "structure": {"cell": {"a": 4.239, "c": 8.097}, "sites": [["Ca", "1a", 0, 0, 0], ["Zn", "4i", 0, 0.5, 0.3226], ["Ga", "1b", 0, 0, 0.5], ["Ga", "2h", 0.5, 0.5, 0.1501]], "relaxed_in": "r²SCAN", "starting_structure": "a calculated one from the Alexandria database"}, "values": {"unscreened_plasma_energy_of_free_electrons_eV": 6.1, "least_unscreened_plasma_energy_over_polarisations_eV": 5.29, "polarisation_of_plasmon_and_onset": "across c", "lowest_plasmon_eV": 12.9, "interband_onset_eV": null, "reflectance_percent": {"450 nm": 57, "550 nm": 47, "633 nm": 49, "650 nm": 51}, "permittivity_at_633_nm": {"ε1": -0.52, "ε2": 12}, "dip_in_reflectance": {"wavelength_nm": 580, "reflectance_percent": 42}, "interband_ε2": {"0.5 eV": 67, "0.75 eV": 41, "1 eV": 30, "1.25 eV": 24, "1.5 eV": 14, "2 eV": 12, "3 eV": 21, "5 eV": 4.6}, "plasmonic_quality_−ε1/ε2_at_633_nm": 0.04, "colour_CIELAB": {"L*": 75, "a*": -1, "b*": -9, "C*": 9}, "sunlight_absorbed_by_an_opaque_piece_percent": 34, "daylight_through_a_10_nm_film_percent": 26, "width_of_hyperbolic_range_eV": 0.0, "absorption_of_a_small_sphere_in_water_um2_per_um3": {"400 to 700 nm": 14, "700 to 1350 nm": 5.5}, "mean_interband_ε2_from_800_to_2500_nm": 33}, "ground_state": {"method": "r²SCAN", "program": "dft", "energy_above_hull_meV_per_atom": 44, "magnetic_order": "none"}, "notes_on_the_results": {"notes": ["The free electrons' plasma energy is 6.10 eV (6.5 across c and 5.3 along c). The plasmon is given for light polarised across c, where the crystal conducts best. That polarisation's ε₁ first rises through zero at 1.88 eV, but with an ε₂ of 13 that is too damped to count as a plasmon. The lowest zero that is sharp, or has little loss, is the plasmon at 12.90 eV.", "Up to 8 eV, the mean ε₂ of the transitions between bands has a local peak of 22 at 2.9 eV. For light polarised across c, the ε₂ of the transitions between bands is already over 1 at 0.3 eV, the lowest energy that is looked at, so no onset is given. A clear window, in which it stays under 1 just above the plasmon, is looked for only where the plasmon lies under 5 eV.", "At 633 nm, by axis, ε is 1.6 + 14i across c and −4.8 + 7.5i along c. Depending on the polarisation, it reflects 46% across c and 55% along c, a contrast of 9 points.", "Between 0.5 and 5 eV, a small sphere of it in water absorbs with its most prominent peak at 2.00 eV, where its cross-section for each volume is 18 μm² per μm³ and ε is −3.3 + 7.2i for the polarisation that absorbs most. By 5 eV that cross-section has risen further, to 79. The sphere's plasmon needs ε₁ near −3.5 and a small ε₂.", "From 2.36 eV to 2.95 eV, ε₁ is negative for one polarisation and positive for another, and that is the widest of several such stretches. But to count as hyperbolic it has to be larger in size than ε₂ in both, and no such range is 0.05 eV wide. Within that stretch it comes nearest at 2.56 eV, where ε is −6.0 + 20i across c and 12 + 19i along c."]}, "run_times": {"this_property": ["r²SCAN single point with independent-particle optics (8 atoms, 400 k-points, 100-point k-mesh for the optics, 98 bands, k·p interpolation between the k-points): 49 s on 4 vCPUs (AMD EPYC)."]}}